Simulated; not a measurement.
{"formula": "Y3RuAg2", "space_group": "P4/mmm", "property": "Bader charges", "method": {"name": "r²SCAN, with Bader's analysis of the density", "program": "our DFT code", "known_error": "In our tests on over 100 crystals, our DFT code's and VASP's mean charges of an element differed by 0.01 e in the median, and by about 0.3 e at most, in perchlorates, where our DFT code's match a calculation with all the electrons."}, "notes": ["A Bader charge is not an oxidation state: in a salt it's usually smaller, and in an alloy it also counts how the atoms share the space.", "Our own script averages the atoms' charges, and gives any maximum of the density on a bond between two like atoms of a non-metal or metalloid to those atoms.", "Electrons between the atoms, as in an electride, count as an atom's unless the density has a maximum there."], "values": {"mean_charges_e": {"Y": 1.56, "Ru": -1.88, "Ag": -1.4}, "mean_basin_volumes_Å3": {"Y": 16.2, "Ru": 27.8, "Ag": 28.8}}, "structure": {"cell": {"a": 3.495, "c": 10.963}, "sites": [["Y", "1a", 0, 0, 0], ["Y", "2g", 0, 0, 0.3506], ["Ru", "1d", 0.5, 0.5, 0.5], ["Ag", "2h", 0.5, 0.5, 0.1728]], "relaxed_in": "r²SCAN", "starting_structure": "a calculated one from the Alexandria database"}, "ground_state": {"method": "r²SCAN", "program": "our DFT code", "energy_above_hull_meV_per_atom": 10, "magnetic_order": "none"}, "run_times": {"this_property": ["Our DFT code, r²SCAN single point with Bader charges (6 atoms, 726 k-points): 16 s on 4 vCPUs (AMD EPYC)."]}}